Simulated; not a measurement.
{"formula": "Fe4Pd5Pt2", "space_group": "C2/m", "property": "magnetic ground state among collinear orders", "method": {"name": "r²SCAN", "program": "dft", "known_error": "On metals of V to Ni other than oxides and halides in our tests, it told rightly whether a magnet has a net moment or is an antiferromagnet in 82 of 96, made strong magnets' net moments 14% too large on average, and gave moments to 13 of 22 that have no magnetic order. Its competing phases and elements may have used any of our builds. Put on one zero, their energies agreed within 0.13 meV per atom in nine of ten, but about one magnetic run in fifty ended in another state."}, "notes": ["The moments are spins alone, and a site's is that within a sphere whose radius is about 0.4 of its atom's shortest bond.", "A label such as Fe1 counts that element's sites, in the structure's order.", "The values with spin–orbit coupling rest on a further run, with no atom moved and the spins started along c. All the others leave it out.", "Moments that are too large can reverse the polarisation's sign, as they do in iron.", "r²SCAN puts the magnetic metals Cr, Fe and Co too low in energy beside many of their compounds, so one that has been made can seem unstable, most of all where that element is among its competing phases.", "In our tests r²SCAN made most magnetic metals' net moments too large, a few by over half. A weak moment can be several times too large, and even a large one may not be real."], "caution": "Some of these results are doubtful; see the notes after them.", "values": {"magnetic_order": "ferromagnetic", "kind_of_order_is_decided_in_this_method": true, "net_moment_μB_per_formula_unit": 15.33, "magnetisation_T": 1.14, "site_moments_μB": {"Fe1": 3.34, "Fe2": 3.34, "Pd1": 0.29, "Pd2": 0.35, "Pd3": 0.27, "Pt": 0.43}, "spin_polarisation_at_fermi_level_percent": -55, "with_spin_orbit": {"sizes_of_spin_moments_μB": {"Fe": 3.33, "Pd": 0.3, "Pt": 0.41}, "net_spin_moment_μB_per_formula_unit": 15.2}, "without_it_on_the_same_k_points": {"sizes_of_spin_moments_μB": {"Fe": 3.33, "Pd": 0.3, "Pt": 0.42}, "net_spin_moment_μB_per_formula_unit": 15.23}, "list_of_orders": [{"order": "parallel spins", "energy_meV_per_magnetic_atom": 0}, {"order": "spins opposed in none of the Fe1–Fe2 pairs at 2.50 Å, none at 2.97 Å, none of the Fe2–Fe2 pairs at 3.63 Å and all of the Fe1–Fe1 pairs at 4.54 Å", "energy_meV_per_magnetic_atom": 19.4}, {"order": "spins opposed in none of the Fe1–Fe2 pairs at 2.50 Å, none at 2.97 Å, all of the Fe2–Fe2 pairs at 3.63 Å and none of the Fe1–Fe1 pairs at 4.54 Å", "energy_meV_per_magnetic_atom": 51}, {"order": "spins opposed in all of the Fe1–Fe2 pairs at 2.50 Å, half at 2.97 Å, none of the Fe2–Fe2 pairs at 3.63 Å and half of the Fe1–Fe1 pairs at 4.54 Å", "energy_meV_per_magnetic_atom": 157}]}, "structure": {"cell": {"a": 8.714, "b": 3.933, "c": 9.308, "beta": 101.16}, "sites": [["Fe", "4i", 0.1957, 0, 0.2762], ["Fe", "4i", 0.4424, 0, 0.177], ["Pd", "2a", 0, 0, 0], ["Pd", "4i", 0.2839, 0, 0.9041], ["Pd", "4i", 0.3597, 0, 0.5527], ["Pt", "4i", 0.0777, 0, 0.6474]], "relaxed_in": "r²SCAN", "starting_structure": "a calculated one from the Alexandria database"}, "ground_state": {"method": "r²SCAN", "program": "dft", "energy_above_hull_meV_per_atom": 34}, "notes_on_the_results": {"notes": ["By their coarse meshes of k-points, the list's energies can be several meV off.", "The polarisation is averaged over about 0.1 eV, and is negative since it favours the minority spin.", "This is the lowest state found from 27 collinear starts. The list's distances and energies, per Fe, are from rougher runs with fewer k-points, on the structure relaxed from parallel spins. With the two compared states relaxed and with the full k-points, the best other state lies 20 meV per Fe higher. The list leaves out further states, from +59 up."]}}